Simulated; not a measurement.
{"molecule": "Ru(C2H4)(CO)", "what": "The cross section and rate for the ionisation of carbonyl(ethylene)ruthenium by electrons, with its polarisability, in the gas", "formula": "C3H4ORu", "ligands": {"C2H4": "ethylene", "CO": "carbonyl"}, "about": "Each species is calculated as one molecule in vacuum, in its lowest form found. Molecules are chosen to fill series, and some have never been made.", "series": ["The ions of M(C2H4)(CO), in the gas", "The ions of Ru(CO)L (L neutral), in the gas", "The ions of Ru(C2H4)(CO)ₙ, in the gas"], "method": {"structure": "The lowest form found of the neutral, a singlet, from starts that the learned potential OrbMol-v2 proposed. It was relaxed in ωB97X-D3(BJ), in PySCF.", "cross_section": "The binary-encounter-Bethe (BEB) model of Kim and Rudd (Phys. Rev. A 50, 3954), a formula with no fitted constant, on the binding and kinetic energies of Hartree–Fock orbitals from PySCF 2.15.1. Those are in def2-TZVP. The level with the largest share (96%) of the orbital that ωB97X-D3(BJ)'s ion lacks is moved to ωB97M-V's vertical ionisation energy, as is any that lies above that, and the others keep Hartree–Fock's energies, which are often too deep. The rates depend strongly on those levels, so they're rougher than the peak. It's the total over all the ions that a collision gives, but leaves out excitation followed by autoionisation. Orbitals of like energies are listed together. Atoms beyond Ne have that basis uncontracted, and SBKJC core potentials, after Huo and Kim (Chem. Phys. Lett. 319, 576). Ionisation from those cores is left out.", "on_G₀W₀'s_levels": "The same sum, on ωB97X-D3(BJ)'s orbitals in that basis, with their binding energies from PySCF's G₀W₀ (density-fitted, by analytic continuation), and with no level moved. Each estimates a band of the photoelectron spectrum, without spin–orbit coupling, though beyond about 20 eV a real band often breaks up into satellites. Levels that DFT puts deeper than 40 eV only keep DFT's energies, and are marked so. A level's make-up is Löwdin's, in the free atoms' orbitals.", "dipole_and_polarisability": "ωB97M-V without its VV10 term, in PySCF, with all electrons in x2c-TZVPPall and diffuse functions. The polarisability is the electronic part alone, from the dipole in small static fields."}, "checks_against_measurements": ["On 1 measured peak cross section of a transition metal's compound, BEB on Hartree–Fock's levels is off by 0.30 Å² (2.0%), but that is too few to judge. BEB on G₀W₀'s levels is off by 9.7%.", "The rates, and the cross sections away from the peak, aren't checked.", "On 23 measured first photoelectron bands of transition metals' compounds (mostly closed shells), G₀W₀ is off by a mean of 0.25 eV (2.6%) and at most 0.7 eV, which passes the limit of 5% that was set beforehand. Their deeper levels aren't checked.", "On 16 measured polarisabilities (of hydrides, halides, three metallocenes and OsO4), ωB97M-V is off by a mean of 0.31 Å³ (3.6%), which passes the limit of 6% that was set beforehand, as do its trends. It had no case like this one, so this counts as unchecked."], "doubts": ["Some of these results are doubtful; see the notes after them."], "vertical_ionisation_energy_eV": {"ωB97M-V": 6.98, "PBE0-D3(BJ)": 7.01, "r²SCAN-D4": 7.03, "B2GP-PLYP-D3(BJ)": 7.28, "CCSD(T)": 7.2}, "Hartree–Fock_orbitals_[binding_eV,kinetic_eV,electrons]": [[8.6, 60.1, 2, "moved to the ionisation energy"], [9.0, 50.6, 2], [9.5, 61.0, 2], [10.2, 61.2, 2], [10.7, 35.9, 2], [13.4, 29.1, 2], [15.6, 33.5, 2], [16.0, 44.6, 2], [16.5, 51.9, 4], [17.3, 35.6, 2], [20.9, 67.9, 2], [21.5, 33.7, 2], [27.2, 38.5, 2], [39.6, 76.7, 2], [58.7, 59.2, 6], [85.9, 36.9, 2], [306.2, 436.0, 6], [560.7, 794.4, 2]], "BEB_cross_section_Å²": {"8 eV": 0.199, "10 eV": 0.764, "12 eV": 1.86, "15 eV": 3.55, "20 eV": 6.44, "30 eV": 10.7, "50 eV": 14.1, "70 eV": 14.9, "100 eV": 14.6, "200 eV": 11.8, "500 eV": 7.07, "1000 eV": 4.32}, "its_peak": {"eV": 76, "Å²": 14.9}, "BEB_rate_coefficient_for_Maxwellian_electrons_m³_per_s": {"kT = 2 eV": {"value": 1e-15, "with_the_methods'_highest_and_lowest_ionisation_energies": [9e-16, 1e-15]}, "kT = 3 eV": {"value": 5.6e-15, "with_the_methods'_highest_and_lowest_ionisation_energies": [5.2e-15, 5.6e-15]}, "kT = 5 eV": {"value": 2.7e-14, "with_the_methods'_highest_and_lowest_ionisation_energies": [2.6e-14, 2.7e-14]}, "kT = 10 eV": {"value": 1.2e-13, "with_the_methods'_highest_and_lowest_ionisation_energies": [1.1e-13, 1.2e-13]}}, "on_G₀W₀'s_levels": {"G₀W₀_levels_[binding_eV,kinetic_eV,electrons,make-up]": [[6.9, 60.7, 2, "87% Ru 4d"], [8.3, 61.8, 2, "77% Ru 4d"], [8.6, 52.2, 2, "67% Ru 4d, 28% C 2p"], [8.7, 61.9, 2, "78% Ru 4d"], [10.4, 34.8, 2, "82% C 2p"], [12.7, 29.8, 2, "50% C 2p, 44% H 1s"], [14.3, 39.6, 2, "55% C 2p"], [14.5, 45.8, 2, "43% O 2p, 41% C 2p"], [14.7, 52.7, 4, "44% O 2p, 29% C 2p"], [15.8, 30.8, 2, "57% C 2p, 20% H 1s"], [17.9, 66.9, 2, "41% O 2p, 25% C 2s"], [19.2, 34.8, 2, "36% C 2s, 35% H 1s"], [23.6, 39.5, 2, "62% C 2s, 22% H 1s"], [33.5, 77.7, 2, "58% O 2s"], [51.5, 59.9, 4, "98% Ru 4p", "DFT's"], [52.5, 59.4, 2, "97% Ru 4p", "DFT's"], [75.2, 37.2, 2, "95% Ru 4s", "DFT's"], [280.1, 435.5, 6, "99% C 1s", "DFT's"], [523.9, 793.7, 2, "100% O 1s", "DFT's"]], "BEB_cross_section_Å²": {"8 eV": 0.211, "10 eV": 1.17, "12 eV": 2.48, "15 eV": 4.48, "20 eV": 8.01, "30 eV": 12.7, "50 eV": 16.3, "70 eV": 17.1, "100 eV": 16.6, "200 eV": 13.3, "500 eV": 7.89, "1000 eV": 4.8}, "its_peak": {"eV": 72, "Å²": 17.1}, "BEB_rate_coefficient_for_Maxwellian_electrons_m³_per_s": {"kT = 2 eV": 1.3e-15, "kT = 3 eV": 7.2e-15, "kT = 5 eV": 3.4e-14, "kT = 10 eV": 1.4e-13}, "agreement": "Its first level, at 6.93 eV, is 1% below ωB97M-V's vertical ionisation energy. Its peak is 14% above that on Hartree–Fock's levels, and its rate at kT = 3 eV is 30% above theirs."}, "in_ωB97M-V": {"dipole_moment_D": 3.75, "mean_polarisability_Å³": 11.2}, "atoms_in_ωB97X-D3(BJ)_Å": "Ru 0.000 0.000 0.000; C 0.221 0.811 1.869; C -0.323 -0.517 1.957; H -0.448 1.665 1.995; H 1.229 1.016 2.216; H -1.392 -0.639 2.147; H 0.269 -1.328 2.370; C 1.635 -0.671 0.021; O 2.704 -1.104 0.109", "notes_on_the_results": {"doubts": ["The triplet of Ru(C2H4)(CO) lies too close to its singlet to be sure of its spin."]}, "run_times": ["ωB97X-D3(BJ) relaxations of a neutral species, with its vibrations, and its single points in four functionals and with spin–orbit coupling, and its ions at that structure, its Hartree–Fock orbitals and its dipole in small fields, in PySCF (9 atoms): 859 s on 4 vCPUs (AMD EPYC).", "ωB97X-D3(BJ) single points of a neutral and its cation, with the neutral's Hartree–Fock orbitals and G0W0 levels, in PySCF (9 atoms): 48 s on 4 vCPUs (Intel Xeon)."]}